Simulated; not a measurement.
{"step": "CH2C(NH2)NH2* → CH2C(NH)NH2* + H*", "face": "NiSi(111)", "about": "Part of a network of reactions for the thermal atomic layer deposition of NiSi on itself. The slab was cut from the crystal at rev-vdW-DF2's lattice (a = 5.156, b = 3.364, c = 5.600 Å), and is 8.2 Å thick, with its lowest 57% of atoms held and Ni and Si outermost. In rev-vdW-DF2 it had the lowest surface energy, by only 1 to 3%, of 39 endings of 9 low-index faces that aren't polar, each in its smallest cell, at chemical potentials midway between those of the film's equilibria with its two neighbouring solids. In rev-vdW-DF2's tests of this slab with Cl, CO and an adatom, a finer k-mesh than the energies' moved an energy of adsorption by up to 0.01 eV (0.8%), a wider cell (where the site was the same) by 0.009 eV (0.7%), and more held layers by 0.03 eV (2.3%), where the percentages are of those energies' mean size.", "method": "Plane-wave PAW DFT in our DFT code. rev-vdW-DF2 made the structures and vibrations, from starts that learned potentials proposed, and r²SCAN+rVV10, optB88-vdW and RPBE are single points on those structures. optB88-vdW is close kin to rev-vdW-DF2, so their agreement shows little, and RPBE has no dispersion, so it binds large fragments too weakly. A star marks what is adsorbed. Each fragment is alone in its cell on a clean face, where a film that grows is crowded and rough. Energies are electronic, with no zero-point energy unless they say so. The slab is Ni42Si48, with its lowest 51 atoms held, in a cell of 1.16 nm² by 25 Å, with a dipole correction. Its k-mesh is 2×2 shifted for structures and 3×3 shifted for energies, which are extrapolated from a Gaussian smearing of 0.2 eV. Each energy had a search for lower electronic states. rev-vdW-DF2's also tested for a magnet, and the other methods have spin only where it found one. Wavenumbers are with the slab held still, so by the reduced mass the stretch of a bond to one of its atoms is too low, by up to about half where that atom is much the lighter. Reactants and products are each at their lowest found, and apart, from runs that aren't among those timed here. Free molecules and solids were relaxed in rev-vdW-DF2 too, in cells and meshes of their own, and each method has one cutoff for them and the slab. Atoms count as bonded within 1.22 times the sum of their covalent radii plus 0.1 Å, and hollows of different stacking aren't told apart.", "search": "The learned potential PET-MAD began 18 scans and 40 guesses with the bonds half made, and refined the lowest, which it also tried at 24 other places. Another learned potential climbed from 32 copies of the lowest tops. DFT tried 1 of the lowest paths, and a lower one may exist. Moves between sites and conformers are taken to be faster than the step. One calculator jumped between all these structures, which is the likely cause of any warning on its trajectory's energy.", "known_errors": ["Against 15 barriers of small molecules on Ru, Rh, Ir and NiAl, derived from measurements (three are those of functionals that match molecular beams, one of them RPBE), the mean absolute error was 0.41 eV (46% of the mean size) in rev-vdW-DF2, 0.50 (55%) in r²SCAN+rVV10, 0.35 (39%) in optB88-vdW and 0.16 (18%) in RPBE. On average rev-vdW-DF2 put the 7 from the gas 0.56 eV (77%) too low, the 5 splittings on the surface 0.29 eV (31%) too low and the 3 recombinations 0.28 eV (22%) too high. In rev-vdW-DF2, 29 differences between them of over 0.2 eV (0.87 on average) were 58% off, and 86% had the right sign. So rev-vdW-DF2 missed our pass mark (0.2 eV and 25%, with differences under 50% off and 85% right in sign). RPBE met it. Trends between faces are barely tested. No measured case had a halogen, a precursor or a large ligand, or was on Mo or a silicide.", "A random 162 steps were searched again on PET-MAD alone, about three times as hard and from another seed. In rev-vdW-DF2 its top was over 0.1 eV lower (about 14% of a typical barrier) in 24, and that much higher in 11. Only 10 of the lower ones were converged saddles that lead to the products, and those were at most 0.5 eV lower.", "As a test of the program alone, VASP made r²SCAN+rVV10 single points on the same structures for 1099 steps of smaller fragments without spin. Its barriers differed from our DFT code's by a mean 0.004 eV (0.6% of their mean size), and by at most 0.03."], "outcome": "The top is a saddle that was converged on DFT's forces, with a negative curvature along its mode. DFT relaxations from its two sides gave the structures before and after it. Those could stop at 0.05 eV/Å, so either may be a shelf and no true minimum.", "top_above_the_reactants_eV": {"rev-vdW-DF2": 0.72, "r²SCAN+rVV10": 0.74, "optB88-vdW": 0.79, "RPBE": 0.78, "range": "0.07 eV, 9% of their mean size (0.07 eV without RPBE)"}, "top_above_the_free_molecule_eV": {"rev-vdW-DF2": -1.5, "r²SCAN+rVV10": -1.84, "optB88-vdW": -1.4, "RPBE": -0.35, "range": "1.49 eV, 117% of their mean size (0.44 eV without RPBE)", "signs": "agree"}, "reaction_energy_eV": {"rev-vdW-DF2": -0.49, "r²SCAN+rVV10": -0.55, "optB88-vdW": -0.57, "RPBE": -0.55, "range": "0.08 eV, 15% of their mean size (0.08 eV without RPBE)", "signs": "agree"}, "rates": {"about": "By transition-state theory, at kT/h over the highest in free energy of the top and the two sides, with no tunnelling, diffusion or count of equivalent paths. Where two fragments meet, a constant is per site, and is to be multiplied by both coverages. The adsorbate's atoms vibrate harmonically on a rigid slab, with imaginary modes and those under 50 cm⁻¹ raised to that, which understates the entropy of what is loosely bound.", "°C": [200, 300, 400], "forward": {"rev-vdW-DF2_zero_point_change_to_the_top_eV": -0.2, "rev-vdW-DF2_prefactor_over_the_top_at_300_°C_per_s": "3.4e+12", "log10_rate_constant_per_s": {"rev-vdW-DF2": [7.0, 8.0, 8.7], "r²SCAN+rVV10": [6.8, 7.9, 8.6], "optB88-vdW": [6.3, 7.4, 8.2], "RPBE": [6.3, 7.5, 8.3], "range": [0.7, 0.6, 0.5], "range_without_RPBE": [0.7, 0.6, 0.5]}}, "backward": {"rev-vdW-DF2_zero_point_change_to_the_top_eV": -0.11, "rev-vdW-DF2_prefactor_over_the_top_at_300_°C_per_s": "1.9e+12", "log10_rate_constant_per_s": {"rev-vdW-DF2": [0.5, 2.6, 4.0], "r²SCAN+rVV10": [-0.3, 1.9, 3.5], "optB88-vdW": [-1.0, 1.4, 3.0], "RPBE": [-0.7, 1.6, 3.2], "range": [1.5, 1.2, 1.0], "range_without_RPBE": [1.5, 1.2, 1.0]}}, "from_the_gas": {"about": "Of an ideal gas that is trapped at every collision, and then either leaves or takes this step, on 15 sites a nm².", "collisions_per_site_and_s_at_10_Pa": [11000.0, 9600.0, 8900.0], "log10_chance_per_collision": {"rev-vdW-DF2": [0.0, 0.0, 0.0], "r²SCAN+rVV10": [0.0, 0.0, 0.0], "optB88-vdW": [0.0, 0.0, 0.0], "RPBE": [-0.7, -1.5, -2.1], "range": [0.7, 1.5, 2.1], "range_without_RPBE": [0.0, 0.0, 0.0]}}}, "in_rev-vdW-DF2": {"apart": {"CH2C(NH2)NH2*": "C to 1 Si (×2); N to 1 Si", "CH2C(NH)NH2*": "C to 1 Si; N to 1 Si", "H*": "H to 1 Si"}, "along_the_path": {"before": {"eV_against_the_top_on_the_structures_mesh": -0.71, "parting_N5–H7_Å": 1.03, "bonded": "C to 1 Si (×2); N to 1 Si"}, "top": {"eV_against_the_top_on_the_structures_mesh": 0.0, "parting_N5–H7_Å": 1.47, "bonded": "C to 1 Si (×2); N to 1 Si; H to 1 Ni"}, "after": {"eV_against_the_top_on_the_structures_mesh": -0.5, "parting_N5–H7_Å": 2.46, "bonded": "C to 1 Si (×2); N to 1 Si; H to 1 Ni and 1 Si"}}, "at_the_top": {"bonds_to_the_slab_Å": {"C1–Si(s)": [1.92], "C4–Si(s)": [1.99], "N5–Si(s)": [1.83], "H7–Ni(s)": [1.82]}, "own_bonds_Å": {"C1–C4": 1.54, "C4–N5": 1.49, "C4–N8": 1.45}, "bader_charge_e": -1.63, "bader_charges_e": {"C1": -0.63, "C4": 0.1, "N5": -1.31, "N8": -0.98}, "work_function_eV": {"clean": 4.92, "with_it": 4.42}, "d_band_centre_of_the_bonded_atoms_when_clean_eV": -1.9, "largest_move_of_a_slab_atom_Å": 0.84, "wavenumbers_cm-1": "1180i 172 182 210 280 342 370 377 495 616 652 706 712 820 836 921 965 1035 1048 1093 1158 1217 1260 1378 1587 2924 2978 3289 3307 3445", "structure_Å": "C1 0.00 0.00 1.71; H2 0.53 -0.65 2.42; H3 -0.07 1.00 2.16; C4 -1.42 -0.51 1.42; N5 -1.54 -1.95 1.10; H6 -1.61 -2.53 1.95; H7 -2.87 -1.97 0.48; N8 -2.31 -0.26 2.53; H9 -3.29 -0.35 2.24; H10 -2.18 0.68 2.90; Si(s) 0.94 0.18 0.04; Si(s) -2.03 0.18 -0.35; Si(s) -0.55 -2.62 -0.29; Ni(s) -4.29 -1.33 -0.46"}}, "notes": ["No barrier was sought between the gas and its adsorbed state."], "notes_on_the_results": {"doubts": ["The top moves an atom of the slab by 0.84 Å, so it doesn't simply lie on the face as that was cut."]}, "run_times": ["a search for a fragment's poses with the learned potential PET-MAD (100 atoms): 561 s on 16 vCPUs (Intel Xeon).", "a search for a step's saddles with the learned potential PET-MAD (100 atoms): 558 s on 16 vCPUs (Intel Xeon).", "rev-vdW-DF2 search for a saddle and its ends in our DFT code, with the learned potential PET-MAD choosing the steps (100 atoms): 806 s on 16 vCPUs (Intel Xeon).", "rev-vdW-DF2 relaxation of a slab in our DFT code (90 atoms): 40 s on 16 vCPUs (AMD EPYC).", "rev-vdW-DF2 single point on a slab in our DFT code, with a search for lower electronic states, 3 runs (90 to 100 atoms): 27 to 273 s each on 16 vCPUs (AMD EPYC).", "r²SCAN+rVV10 single point on a slab in our DFT code, with a search for lower electronic states, 2 runs (90 to 100 atoms): 126 to 293 s each on 16 vCPUs (AMD EPYC, Intel Xeon).", "optB88-vdW single point on a slab in our DFT code, with a search for lower electronic states, 2 runs (90 to 100 atoms): 44 to 64 s each on 16 vCPUs (AMD EPYC).", "RPBE single point on a slab in our DFT code, with a search for lower electronic states, 2 runs (90 to 100 atoms): 29 to 107 s each on 16 vCPUs (AMD EPYC, Intel Xeon).", "searches for saddles and their ends with a learned potential, and not DFT (100 atoms): 24 s on one shared H100.", "rev-vdW-DF2 force constants of an adsorbate by finite differences in our DFT code, 2 runs (100 atoms): 486 to 960 s each on 16 vCPUs (AMD EPYC)."]}